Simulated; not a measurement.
{"formula": "KCO2N3", "space_group": "P2_1/c", "property": "phonon spectrum", "method": {"name": "harmonic phonons by finite displacements in r²SCAN", "program": "The DFT code for the forces and phonopy 4.13 for the interpolation, with our own scripts for the force constants and sums", "known_error": "In our tests of r²SCAN on insulators without moments, the highest optical frequency at Γ, without any longitudinal shift, was typically 1.3% from the measured one (91 crystals) and the entropy at 298 K 1.2% (62), with nine in ten within about 6 and 4%, but one soft polar mode was 30% too low."}, "notes": ["The force constants are from frozen waves at 8 distinct wavevectors, on a superlattice that is at least 13 Å across.", "The LO–TO splitting is from Born charges and ε∞ found by perturbation theory with r²SCAN.", "The optical frequencies at Γ are without the shift of the longitudinal modes.", "The sums over the modes are given whether or not the crystal survives to each temperature, and leave out anharmonicity and thermal expansion.", "An instability between the calculated wavevectors could be missed, as could a weak one to a uniform strain.", "The Debye temperature is that of a Debye spectrum with the same mean frequency, and can lie far from the usual one, which rests on the sound waves.", "The dispersion's lines are in the reciprocal axes of the conventional cell, and run from Γ up to the wave that doubles the primitive cell. A point with * is interpolated, which is least sure for the lowest branches, and can make a real mode imaginary. At ζ = 0 the longitudinal modes have their shift for that direction.", "Wavevectors q are in the reciprocal axes of the conventional cell.", "The remaining notes are on the crystal's structure and ground state.", "The gap in r²SCAN is typically 20 to 30% too narrow, by our tests."], "values": {"has_imaginary_modes": false, "highest_frequency_cm-1": 2257, "optical_frequencies_at_gamma_cm-1": [56, 59, 60, 64, 71, 72, 74, 81, 90, 97, 98, 99, 101, 102, 108, 109, 110, 112, 115, 118, 121, 128, 128, 133, 135, 137, 139, 146, 148, 152, 157, 162, 163, 194, 195, 201, 203, 232, 233, 238, 239, 527, 527, 528, 529, 569, 572, 573, 575, 609, 609, 610, 611, 767, 768, 770, 771, 788, 788, 789, 789, 985, 985, 985, 986, 1205, 1206, 1206, 1206, 1281, 1308, 1325, 1332, 1461, 1465, 1475, 1483, 2226, 2232, 2235, 2241], "highest_longitudinal_frequency_at_gamma_cm-1": 2257, "frequencies_at_zone_boundary_cm-1": {"q = (0, 0, 1/2)": [38, 38, 47, 47, 63, 63, 69, 69, 81, 81, 84, 84, 93, 93, 94, 94, 97, 97, 112, 112, 121, 121, 124, 124, 128, 128, 135, 135, 141, 141, 146, 146, 157, 157, 162, 162, 197, 197, 202, 202, 235, 235, 238, 238, 527, 527, 529, 529, 571, 571, 575, 575, 609, 609, 610, 610, 769, 769, 770, 770, 788, 788, 789, 789, 985, 985, 986, 986, 1205, 1205, 1206, 1206, 1301, 1301, 1341, 1341, 1465, 1465, 1479, 1479, 2228, 2228, 2242, 2242], "q = (0, 1/2, 0)": [40, 40, 46, 46, 57, 57, 65, 65, 75, 75, 84, 84, 89, 89, 94, 94, 104, 104, 110, 110, 117, 117, 127, 127, 131, 131, 137, 137, 143, 143, 150, 150, 154, 154, 161, 161, 197, 197, 202, 202, 235, 235, 238, 238, 527, 527, 528, 528, 572, 572, 574, 574, 609, 609, 610, 610, 768, 768, 771, 771, 788, 788, 789, 789, 984, 984, 986, 986, 1205, 1205, 1206, 1206, 1291, 1291, 1351, 1351, 1468, 1468, 1474, 1474, 2230, 2230, 2237, 2237], "q = (0, 1/2, 1/2)": [41, 41, 49, 49, 60, 60, 68, 68, 74, 74, 86, 86, 90, 90, 102, 102, 106, 106, 107, 107, 118, 118, 120, 120, 131, 131, 135, 135, 143, 143, 144, 144, 156, 156, 161, 161, 196, 196, 203, 203, 237, 237, 238, 238, 527, 527, 528, 528, 571, 571, 574, 574, 610, 610, 610, 610, 769, 769, 769, 769, 788, 788, 789, 789, 985, 985, 986, 986, 1205, 1205, 1206, 1206, 1298, 1298, 1344, 1344, 1472, 1472, 1472, 1472, 2230, 2230, 2238, 2238], "q = (1/2, 0, 0)": [46, 48, 50, 58, 60, 60, 64, 78, 80, 80, 80, 84, 86, 86, 90, 95, 98, 105, 106, 111, 116, 116, 119, 123, 125, 131, 133, 136, 138, 146, 149, 154, 158, 158, 158, 163, 192, 198, 200, 207, 234, 235, 236, 244, 526, 527, 527, 529, 569, 572, 573, 575, 608, 609, 610, 611, 767, 768, 770, 771, 787, 788, 789, 789, 984, 985, 985, 986, 1205, 1205, 1206, 1208, 1288, 1314, 1315, 1324, 1465, 1470, 1498, 1502, 2227, 2232, 2233, 2256], "q = (1/2, 1/2, 0)": [48, 48, 55, 55, 61, 61, 65, 65, 76, 76, 86, 86, 89, 89, 92, 92, 97, 97, 112, 112, 117, 117, 129, 129, 131, 131, 136, 136, 139, 139, 148, 148, 153, 153, 158, 158, 196, 196, 202, 202, 237, 237, 238, 238, 527, 527, 528, 528, 571, 571, 574, 574, 608, 608, 611, 611, 768, 768, 770, 770, 788, 788, 789, 789, 984, 984, 986, 986, 1205, 1205, 1207, 1207, 1299, 1299, 1327, 1327, 1465, 1465, 1495, 1495, 2230, 2230, 2244, 2244], "q = (1/2, 0, 1/2)": [49, 49, 58, 58, 64, 64, 68, 68, 74, 74, 84, 84, 96, 96, 97, 97, 101, 101, 105, 105, 116, 116, 120, 120, 124, 124, 131, 131, 143, 143, 145, 145, 159, 159, 164, 164, 198, 198, 200, 200, 236, 236, 238, 238, 527, 527, 528, 528, 571, 571, 575, 575, 609, 609, 610, 610, 769, 769, 770, 770, 788, 788, 789, 789, 984, 984, 986, 986, 1205, 1205, 1206, 1206, 1302, 1302, 1318, 1318, 1479, 1479, 1486, 1486, 2229, 2229, 2244, 2244], "q = (1/2, 1/2, 1/2)": [50, 50, 57, 57, 65, 65, 65, 65, 78, 78, 84, 84, 92, 92, 96, 96, 105, 105, 105, 105, 117, 117, 119, 119, 128, 128, 135, 135, 145, 145, 146, 146, 152, 152, 159, 159, 196, 196, 201, 201, 237, 237, 238, 238, 527, 527, 528, 528, 571, 571, 574, 574, 609, 609, 610, 610, 769, 769, 769, 769, 788, 788, 788, 788, 985, 985, 986, 986, 1205, 1205, 1206, 1206, 1304, 1304, 1322, 1322, 1472, 1472, 1487, 1487, 2232, 2232, 2239, 2239]}, "dispersion_cm-1": {"(ζ, 0, 0)": {"ζ = 0": [0, 0, 0, 56, 59, 60, 64, 71, 72, 74, 81, 90, 97, 98, 100, 101, 102, 108, 109, 110, 112, 115, 118, 121, 127, 128, 133, 137, 139, 141, 148, 152, 157, 161, 163, 184, 194, 195, 201, 203, 233, 233, 238, 239, 527, 527, 528, 529, 569, 573, 573, 575, 609, 609, 610, 611, 767, 768, 770, 771, 788, 788, 789, 789, 985, 985, 985, 986, 1205, 1206, 1206, 1207, 1281, 1319, 1325, 1332, 1461, 1475, 1483, 1512, 2226, 2232, 2235, 2256], "ζ = 1/4*": [24, 30, 54, 55, 56, 64, 64, 70, 78, 81, 84, 88, 92, 92, 97, 99, 100, 102, 108, 112, 113, 114, 116, 120, 126, 130, 133, 136, 139, 143, 149, 153, 156, 160, 161, 172, 193, 197, 201, 205, 233, 236, 237, 241, 526, 527, 527, 529, 569, 572, 573, 575, 609, 610, 610, 611, 767, 768, 770, 771, 787, 788, 789, 789, 984, 985, 985, 986, 1205, 1205, 1206, 1208, 1284, 1317, 1319, 1329, 1462, 1473, 1489, 1509, 2227, 2232, 2234, 2256], "ζ = 1/2": [46, 48, 50, 58, 60, 60, 64, 78, 80, 80, 80, 84, 86, 86, 90, 95, 98, 105, 106, 111, 116, 116, 119, 123, 125, 131, 133, 136, 138, 146, 149, 154, 158, 158, 158, 163, 192, 198, 200, 207, 234, 235, 236, 244, 526, 527, 527, 529, 569, 572, 573, 575, 608, 609, 610, 611, 767, 768, 770, 771, 787, 788, 789, 789, 984, 985, 985, 986, 1205, 1205, 1206, 1208, 1288, 1314, 1315, 1324, 1465, 1470, 1498, 1502, 2227, 2232, 2233, 2256]}, "(0, ζ, 0)": {"ζ = 0": [0, 0, 0, 56, 59, 60, 66, 71, 72, 74, 81, 90, 97, 98, 99, 101, 103, 109, 110, 112, 115, 115, 121, 127, 128, 133, 135, 137, 139, 141, 146, 152, 155, 157, 162, 163, 194, 201, 202, 203, 232, 233, 238, 241, 527, 527, 528, 529, 571, 573, 573, 575, 609, 609, 610, 611, 767, 768, 770, 772, 788, 788, 789, 789, 985, 985, 986, 986, 1205, 1206, 1206, 1206, 1281, 1308, 1332, 1363, 1462, 1465, 1475, 1483, 2226, 2233, 2235, 2241], "ζ = 1/4*": [21, 26, 31, 54, 59, 60, 63, 71, 72, 75, 81, 89, 90, 95, 96, 100, 103, 105, 107, 110, 118, 122, 123, 127, 128, 130, 135, 138, 140, 144, 147, 150, 155, 158, 159, 163, 195, 200, 202, 203, 233, 234, 238, 239, 527, 527, 528, 529, 572, 572, 573, 575, 609, 609, 610, 611, 767, 768, 770, 772, 788, 788, 789, 789, 985, 985, 986, 986, 1205, 1205, 1206, 1206, 1284, 1301, 1340, 1360, 1464, 1468, 1473, 1481, 2228, 2233, 2234, 2240], "ζ = 1/2": [40, 40, 46, 46, 57, 57, 65, 65, 75, 75, 84, 84, 89, 89, 94, 94, 104, 104, 110, 110, 117, 117, 127, 127, 131, 131, 137, 137, 143, 143, 150, 150, 154, 154, 161, 161, 197, 197, 202, 202, 235, 235, 238, 238, 527, 527, 528, 528, 572, 572, 574, 574, 609, 609, 610, 610, 768, 768, 771, 771, 788, 788, 789, 789, 984, 984, 986, 986, 1205, 1205, 1206, 1206, 1291, 1291, 1351, 1351, 1468, 1468, 1474, 1474, 2230, 2230, 2237, 2237]}, "(0, 0, ζ)": {"ζ = 0": [0, 0, 0, 56, 59, 60, 64, 71, 72, 74, 81, 90, 97, 98, 101, 102, 108, 109, 110, 112, 115, 118, 120, 121, 128, 129, 133, 137, 139, 146, 148, 152, 152, 157, 162, 163, 195, 201, 201, 203, 232, 233, 238, 239, 527, 527, 528, 529, 569, 573, 575, 575, 609, 609, 610, 611, 768, 768, 770, 771, 788, 788, 789, 789, 985, 985, 986, 986, 1205, 1206, 1206, 1207, 1281, 1325, 1332, 1343, 1461, 1470, 1475, 1483, 2226, 2232, 2235, 2247], "ζ = 1/4*": [21, 25, 38, 53, 59, 60, 64, 68, 76, 79, 84, 92, 92, 92, 97, 101, 104, 106, 111, 111, 112, 120, 123, 124, 127, 134, 135, 136, 137, 142, 148, 150, 153, 158, 162, 162, 196, 200, 201, 202, 233, 234, 237, 240, 527, 527, 528, 529, 570, 572, 575, 575, 609, 609, 610, 611, 768, 769, 770, 770, 788, 788, 789, 789, 985, 985, 986, 986, 1205, 1205, 1206, 1207, 1287, 1316, 1337, 1343, 1462, 1468, 1476, 1482, 2227, 2230, 2238, 2246], "ζ = 1/2": [38, 38, 47, 47, 63, 63, 69, 69, 81, 81, 84, 84, 93, 93, 94, 94, 97, 97, 112, 112, 121, 121, 124, 124, 128, 128, 135, 135, 141, 141, 146, 146, 157, 157, 162, 162, 197, 197, 202, 202, 235, 235, 238, 238, 527, 527, 529, 529, 571, 571, 575, 575, 609, 609, 610, 610, 769, 769, 770, 770, 788, 788, 789, 789, 985, 985, 986, 986, 1205, 1205, 1206, 1206, 1301, 1301, 1341, 1341, 1465, 1465, 1479, 1479, 2228, 2228, 2242, 2242]}}, "density_of_states": {"bin_width_cm-1": 200, "percent_of_modes": [45, 7, 10, 14, 5, 0, 10, 5, 0, 0, 0, 5]}, "mean_frequency_cm-1": 565, "mean_frequency_by_element_cm-1": {"K": 107, "C": 837, "O": 464, "N": 694}, "debye_temperature_of_the_mean_frequency_K": 1084, "widest_gap_cm-1": 714, "branch_groups": [{"branches": 36, "range_cm-1": [0, 184], "kinetic_energy_percent": {"K": 33, "O": 30, "N": 29}}, {"branches": 4, "range_cm-1": [192, 207], "kinetic_energy_percent": {"N": 62, "O": 35}}, {"branches": 4, "range_cm-1": [232, 244], "kinetic_energy_percent": {"N": 67, "O": 30}}, {"branches": 4, "range_cm-1": [526, 529], "kinetic_energy_percent": {"C": 53, "O": 32, "N": 15}}, {"branches": 4, "range_cm-1": [569, 576], "kinetic_energy_percent": {"C": 69, "N": 30}}, {"branches": 4, "range_cm-1": [607, 612], "kinetic_energy_percent": {"O": 53, "N": 28, "C": 19}}, {"branches": 4, "range_cm-1": [767, 772], "kinetic_energy_percent": {"N": 83, "O": 17}}, {"branches": 4, "range_cm-1": [787, 789], "kinetic_energy_percent": {"O": 49, "N": 37, "C": 14}}, {"branches": 4, "range_cm-1": [984, 987], "kinetic_energy_percent": {"N": 56, "O": 40}}, {"branches": 4, "range_cm-1": [1204, 1208], "kinetic_energy_percent": {"N": 83, "O": 13}}, {"branches": 4, "range_cm-1": [1281, 1363], "kinetic_energy_percent": {"N": 71, "O": 29}}, {"branches": 4, "range_cm-1": [1460, 1512], "kinetic_energy_percent": {"N": 72, "O": 28}}, {"branches": 4, "range_cm-1": [2226, 2257], "kinetic_energy_percent": {"C": 64, "N": 36}}], "zero_point_energy_meV_per_atom": 105.1, "vibrational_free_energy_meV_per_atom": {"50 K": 105, "100 K": 102, "200 K": 88, "298 K": 68, "600 K": -24, "1000 K": -194}, "vibrational_entropy_J_per_K_mol_atoms": {"50 K": 3.1, "100 K": 8.6, "200 K": 16.7, "298 K": 22.5, "600 K": 35.2, "1000 K": 46.3}, "isochoric_heat_capacity_J_per_K_mol_atoms": {"50 K": 5.6, "100 K": 9.9, "200 K": 13.5, "298 K": 15.9, "600 K": 20.3, "1000 K": 22.7}, "isochoric_specific_heat_at_298_K_J_per_g_K": 0.889, "mean_on_site_force_constant_N_per_m": {"K": 29, "C": 909, "O": 385, "N": 678}, "rms_displacement_along_one_axis_at_298_K_Å": {"K": 0.169, "C": 0.159, "O": 0.195, "N": 0.171}, "rms_displacement_along_one_axis_at_0_K_Å": {"K": 0.068, "C": 0.071, "O": 0.082, "N": 0.074}, "rms_displacement_by_axis_at_298_K_Å": {"K": {"a": 0.144, "b": 0.18, "c": 0.18}, "C": {"a": 0.15, "b": 0.173, "c": 0.159}, "O": {"a": 0.173, "b": 0.203, "c": 0.216}, "N": {"a": 0.153, "b": 0.189, "c": 0.18}}}, "structure": {"cell": {"a": 6.862, "b": 7.439, "c": 8.533, "beta": 108.72}, "sites": [["K", "4e", 0.1488, 0.1026, 0.3563], ["C", "4e", 0.4353, 0.0607, 0.7923], ["O", "4e", 0.1099, 0.7212, 0.4745], ["O", "4e", 0.4226, 0.6969, 0.0013], ["N", "4e", 0.2586, 0.045, 0.7265], ["N", "4e", 0.2985, 0.7014, 0.5361], ["N", "4e", 0.3635, 0.5647, 0.6429]], "relaxed_in": "r²SCAN", "starting_structure": "a calculated one from the Materials Project"}, "ground_state": {"method": "r²SCAN", "program": "dft", "energy_above_hull_meV_per_atom": 666, "magnetic_order": "none"}, "notes_on_the_results": {"notes": ["The zone's boundary is listed only where a wave doubles the cell. The softest mode there has 35% of its kinetic energy on N, 30% on K, 25% on O and 10% on C."]}, "run_times": {"this_property": ["r²SCAN single point (28 atoms, 32 k-points): 31 s on 4 vCPUs (Intel Xeon).", "r²SCAN single point, 189 runs: from 4 s (28 atoms, 32 k-points) to 48 s (56 atoms, 16 k-points) on 16 vCPUs, summing to 60 min.", "r²SCAN DFPT permittivity and Born charges with their ground state (28 atoms, 24 k-points, further k-points of its own for the field's response): 44 s on 16 vCPUs (Intel Xeon).", "phonopy, phonon spectrum and thermal properties from given force constants (28 atoms): 7 s on 4 vCPUs (AMD EPYC).", "phonopy, phonon density of states from given force constants (28 atoms): 3 s on 4 vCPUs (AMD EPYC).", "phonopy, phonon dispersion from given force constants (28 atoms): 2 s on 4 vCPUs (AMD EPYC).", "Together these used 16 vCPU-hours."]}}